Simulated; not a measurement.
{"defect": "a vacancy of O", "place": "7.7 Å from the electrode's outer plane at interface 1, in the amorphous ZrO₂", "stack": "amorphous ZrO₂ between Pt(111) electrodes", "series": ["A vacancy of O, in a stack of amorphous ZrO₂ between Pt(111) electrodes, by its depth"], "model": "The clean cell has 210 atoms and an area of 101 Å², with sides of 10.0 and 10.0 Å. It repeats the electrode and the oxide with no vacuum, so it's a shorted capacitor with two interfaces, whose outer planes of metal are 19.4 Å apart. The electrode is 5 atomic planes of fcc Pt(111). It has r²SCAN's lattice. The oxide has its exact formula, with no further oxygen for the electrode. So thin a glass lies partly in layers along the electrodes. In r²SCAN this glass's bands lie about 0.5 eV higher in its middle than near its faces, which a charged defect feels, and which the given edges average out. The learned potential PET-MAD melted the oxide and cooled it over 19 ps to its bulk's density, with springs that kept the electrode whole and the layers from mixing. r²SCAN took the lowest of 2 such stacks, tried 14 local disturbances on it (none of the last round lowered it by over 0.06 eV), and relaxed its atoms and period. It is one model, and a real interface has many structures. A barrier comes from a straight line through the oxide's inner potentials, extended towards the metal, though in a glass they can bend. ", "method": "Plane-wave PAW DFT, with waves that fade out about a cutoff of 510 eV and end at 561, a shifted 2×2×1 k-mesh and 0.2 eV of Gaussian smearing, extrapolated to none. The meta-GGA r²SCAN and the screened hybrid HSE06 each relaxed all the atoms, and the meta-GGA LAK is a single point on r²SCAN's structures. Each functional's last run had a search for lower electronic states, and a free spin unless a note says otherwise. A hybrid gives the oxide the widest gap of these, and is the least suited to the metal. The learned potential PET-MAD relaxed 11 starts at this site. r²SCAN relaxed 1 of the resulting forms and the unrelaxed site, and then the lowest with its ions moved as for a higher and a lower charge. HSE06 began from r²SCAN's lowest, from any near rival of another charge, from the unrelaxed site, and with those moves if a level lay near the Fermi level. Before r²SCAN's lowest form was chosen, another learned potential relaxed 64 distortions of the best so far, which gave no new form to try. The lattice is the clean stack's. Every formation energy includes r²SCAN's step to a 4×4×1 mesh, which is +0.01 eV. The oxide's band edges are its bulk's in the same functional, lined up by the potential at its inner atoms. A glass's lie in the tails of its bands. The cell is neutral, so any charge on the defect comes from the electrodes, whose Fermi level sets it. Every value is for this cell's 9.9 × 10¹³ defects per cm², with no correction to a lone defect. Inside the oxide that density favours smaller charges, lowers a positive defect's levels and raises a negative one's. No value has vibrations or temperature.", "known_errors": "Against 10 measured barriers for electrons, in stacks with stoichiometric interfaces, HSE06 was 1.34 eV off on average (42% of their size), mostly too low. That failed our check, as it did no better between like cases than predicting no change. Against 8 measured barriers for electrons, in stacks with oxidised interfaces, HSE06 was 0.80 eV off on average (25% of their size), mostly too low. That failed our check, as it did no better between like cases than predicting no change. A defect's shift of the barrier had the measured sign in 9 of 9 cases in HSE06, as a median over sites, though 7 of those medians were under 0.1 eV. No formation energy or size of a shift was checked. Where this model's barriers differ from a real gate's, a defect inside the oxide can take another charge there, and its energy differs by about its charge times that. In r²SCAN, doubling the cell's area (at one k-point) lowered the formation energies of charged defects inside the oxide by 0.07 to 0.21 eV in HfO₂ (four cases, averaging 3.5% of their mean size) and by 0.4 to 0.5 eV in SiO₂ (three, 23%). It moved two in amorphous Al₂O₃ by −0.1 and +0.7 eV, the second of which had rebuilt the small cell's glass, and two at an interface by up to 0.06 eV. A harder search, from other random starts, agreed within 0.02 eV in 22 of 23 sampled cases, and lowered one O vacancy in a glass by 1.4 eV (23%). Both used only PET-MAD. Further starts from another learned potential lowered 5 of 50 cases by over 0.1 eV, by a median of 0.4 eV (19%) and up to 4.8, and the method says whether this case had those. No search annealed, so a lower form can still be missed, above all in a glass.", "notes": ["In every relaxation with HSE06 and r²SCAN the vacancy hopped or its surroundings rebonded, so those values are of what it became. The place, bonds and peaks given are the first site's, and it may now lie several Å from there.", "In r²SCAN O128 has left its site, 9.4 Å from the electrode's outer plane at interface 2, in the amorphous ZrO₂, for a place 2.3 Å away and 7.8 Å from the electrode's outer plane at interface 1, in the amorphous ZrO₂. So the values are of the defect together with that rearrangement.", "The values in HSE06 are of another structure than r²SCAN's lowest. In HSE06 O114 has left its site, 7.1 Å from the electrode's outer plane at interface 1, in the amorphous ZrO₂, for a place 2.6 Å away and 7.8 Å from the electrode's outer plane at interface 1, in the amorphous ZrO₂. So the values are of the defect together with that rearrangement.", "In HSE06 and r²SCAN the bonding also changed over 5 Å from the defect (10 bonds), which is particular to this model, and the bands' shifts include that dipole. Atoms there moved by up to 0.7 Å, so in another cell the energy could differ by half an eV or more.", "By a continuum model that is good to about a factor of two, with a charge of +2 its periodic copies raise the formation energy by roughly 0.2 eV, against a lone defect's between the same electrodes.", "With a free spin HSE06 makes a false magnet of this electrode (0.48 μB on its average atom), so its values here have no spin.", "With a free spin LAK makes a false magnet of this electrode (0.45 μB on its average atom), so its values here have no spin."], "conventions": "A formation energy exchanges atoms with O₂ molecules. Edges and peaks count from the Fermi level, and the near atoms' places from the defect, with z rising through the oxide from interface 1 to 2. The barrier runs from the Fermi level to the oxide's conduction edge, and HSE06's is for its own relaxed stack. The bands' shift fades towards a far electrode because the two are shorted. A peak is one in the density of Kohn–Sham states on the oxide's atoms near the defect, between −5 and +2.8 eV, and isn't a charge transition level. An orbital of both spins that lay wholly on those atoms would count as two states. The defect's charge state counts from the clean site, and is inferred from the count of electrons, the spin and the electrode's gain of Bader electrons, where those agree. Other charge states are given if they were found within 0.7 eV in r²SCAN, or 0.35 in HSE06. The electrode's gain is a tenth to four fifths of the charge, since the oxide's polarisation offsets part of it, and its outer layer can take part. The energy of moving this site's O atom elsewhere is the vacancy's formation energy plus that of the O in its new place, in a separate cell with r²SCAN's structure, so the two don't interact. A negative scavenging energy means that the electrode's interior would take it. An O that is added at the interface often takes another's site and pushes that one along it or into the oxide, so its energy depends on this model's structure.", "the_site_in_the_clean_stack_in_r²SCAN": [{"atom": "O184", "bonds_angstrom": ["Zr 2.15", "Zr 2.19", "Zr 2.21", "Zr 2.21"], "bader_charge": -1.36}], "formation_energy_eV": {"HSE06": 1.81, "LAK": 2.26, "r²SCAN": 2.4}, "inferred_charge_state": {"HSE06": "+2", "LAK": "+2", "r²SCAN": "+2"}, "scavenging_energies_eV": {"between the electrode's inner atoms": {"HSE06": 2.7, "LAK": 3.16, "r²SCAN": 3.31}}, "moving_its_O_to_the_nearer_interface_eV": {"HSE06": 0.42, "LAK": 0.93, "r²SCAN": 0.88}, "electron_barrier_of_the_clean_interface_eV": {"HSE06": 2.95, "LAK": 2.4, "r²SCAN": 2.41}, "agreement_of_the_functionals": {"formation_energy": "the same sign in all, with a spread of 0.59 eV, or 27% of its mean size"}, "relaxed_structure": {"HSE06": {"bonds_angstrom": {"Zr78": {"O207": 2.03, "O144": 2.07, "O160": 2.15, "O114": 2.16, "O128": 2.17, "O105": 2.22, "O161": 2.47}, "Zr195": {"O128": 2.03, "O119": 2.08, "O108": 2.08, "O181": 2.1, "O178": 2.11, "O114": 2.21, "O175": 2.66}, "Zr84": {"O86": 2.0, "O173": 2.08, "O93": 2.14, "O114": 2.18, "O151": 2.21, "O161": 2.24, "O160": 2.31}, "Zr162": {"O118": 1.98, "O93": 2.01, "O119": 2.06, "O141": 2.11, "O202": 2.17, "O114": 2.36}}, "distances_across_the_vacancy_angstrom": {"Zr78–Zr84": {"now": 3.21, "clean": 3.27}, "Zr84–Zr162": {"now": 3.32, "clean": 3.29}, "Zr78–Zr195": {"now": 3.32, "clean": 3.31}, "Zr195–Zr162": {"now": 3.46, "clean": 3.35}, "Zr195–Zr84": {"now": 3.69, "clean": 3.57}, "Zr78–Zr162": {"now": 4.41, "clean": 4.2}}, "new_bonds_between_host_atoms_angstrom": {"Zr78–O114": 2.16, "Zr87–O185": 2.48, "Zr102–O164": 2.57, "O105–Zr165": 2.39, "O128–Zr170": 2.64}, "broken_bonds_angstrom": {"O86–Zr102": 3.5, "Zr87–O114": 4.52, "Zr87–O178": 3.12, "Zr90–O118": 3.13, "O105–Zr179": 2.94, "O112–Zr206": 3.23, "O114–Zr165": 4.66, "O119–Zr132": 3.8, "O138–Zr145": 3.01}, "largest_move_of_a_host_atom_angstrom": {"within 5 Å": 2.62, "beyond": 0.62}, "near_atoms_angstrom": {"O114": [0.06, -0.01, 0.09], "Zr195": [-1.55, 1.33, 0.81], "Zr78": [0.27, -1.25, 1.84], "Zr84": [2.06, 0.86, 0.2], "Zr162": [-0.16, 0.41, -2.22], "O119": [-0.94, 1.95, -1.08], "O93": [1.81, 0.31, -1.85], "O128": [-0.72, 0.55, 2.5], "O161": [2.37, -1.33, 0.54], "O118": [-1.62, -0.92, -2.1], "O108": [-2.81, -0.3, 0.52], "O86": [1.26, 2.43, 1.13], "O160": [1.81, 0.15, 2.38], "O105": [0.22, -3.11, 0.61], "O207": [-1.53, -1.96, 2.42], "O155": [0.94, -2.8, -2.12], "Zr83": [2.02, -3.16, -0.26], "O181": [-1.12, 3.26, 1.53], "O151": [3.08, 2.31, -1.12], "O141": [-0.22, 2.18, -3.37], "O178": [-3.1, 2.62, 0.18], "O173": [4.03, 0.8, 0.85], "O144": [0.68, -2.27, 3.6], "O202": [-0.09, -0.19, -4.31], "O175": [-3.02, 2.09, 2.89]}}, "r²SCAN": {"bonds_angstrom": {"Zr78": {"O207": 2.01, "O144": 2.05, "O105": 2.06, "O160": 2.09, "O128": 2.17, "O161": 2.3}, "Zr195": {"O108": 2.07, "O178": 2.08, "O181": 2.11, "O128": 2.14, "O119": 2.22, "O114": 2.36, "O175": 2.38, "O207": 2.81}, "Zr84": {"O173": 2.02, "O86": 2.08, "O93": 2.12, "O151": 2.18, "O128": 2.2, "O161": 2.33, "O160": 2.5, "O114": 2.68}, "Zr162": {"O118": 2.01, "O93": 2.04, "O119": 2.06, "O141": 2.07, "O202": 2.14, "O128": 2.39, "O114": 2.69}}, "distances_across_the_vacancy_angstrom": {"Zr78–Zr84": {"now": 3.3, "clean": 3.28}, "Zr84–Zr162": {"now": 3.31, "clean": 3.28}, "Zr78–Zr195": {"now": 3.59, "clean": 3.31}, "Zr195–Zr162": {"now": 3.39, "clean": 3.39}, "Zr195–Zr84": {"now": 3.72, "clean": 3.57}, "Zr78–Zr162": {"now": 4.26, "clean": 4.23}}, "new_bonds_between_host_atoms_angstrom": {"Pt63–Zr90": 3.08, "Pt67–Zr90": 3.28, "Zr84–O128": 2.2, "Zr87–O185": 2.6, "Zr102–O140": 2.5, "O107–Zr197": 2.77, "O108–Zr124": 2.15, "Zr122–O136": 2.36, "O128–Zr162": 2.39, "Zr179–O185": 2.51, "Zr195–O207": 2.81}, "broken_bonds_angstrom": {"O85–Zr122": 3.19, "Zr90–O118": 3.0, "Zr90–O177": 3.24, "Zr104–O128": 4.57, "O106–Zr165": 2.88, "O108–Zr120": 3.29, "Zr145–O207": 3.75}, "largest_move_of_a_host_atom_angstrom": {"within 5 Å": 2.36, "beyond": 0.72}}}, "electrons": {"HSE06": {"oxide_edges_nearest_the_defect_in_the_clean_stack_eV": {"valence": -2.07, "conduction": 3.0}, "those_edges_as_the_layer_of_defects_shifts_them_eV": {"valence": -2.66, "conduction": 2.4}, "peaks_that_it_adds_in_that_gap": "none found", "bader_electrons_gained_by_the_electrode": 0.87, "bader_charges": {"Zr78": 2.71, "Zr195": 2.72, "Zr84": 2.67, "Zr162": 2.68}, "their_changes_from_the_clean_stack": {"Zr78": -0.01, "Zr195": 0.03, "Zr84": -0.03, "Zr162": -0.01}, "shift_of_the_oxide's_bands_eV_by_distance_from_that_interface": {"4 Å": -0.39, "7 Å": -0.57, "10 Å": -0.57, "13 Å": -0.3, "16 Å": -0.21}}, "LAK": {"oxide_edges_nearest_the_defect_in_the_clean_stack_eV": {"valence": -1.63, "conduction": 2.47}, "those_edges_as_the_layer_of_defects_shifts_them_eV": {"valence": -2.11, "conduction": 1.98}, "peaks_that_it_adds_in_that_gap": "none found", "bader_electrons_gained_by_the_electrode": 0.76, "bader_charges": {"Zr78": 2.67, "Zr195": 2.64, "Zr84": 2.7, "Zr162": 2.67}, "their_changes_from_the_clean_stack": {"Zr78": -0.03, "Zr195": -0.04, "Zr84": 0.0, "Zr162": 0.0}, "shift_of_the_oxide's_bands_eV_by_distance_from_that_interface": {"4 Å": -0.23, "7 Å": -0.47, "10 Å": -0.5, "13 Å": -0.55, "16 Å": -0.29}}, "r²SCAN": {"oxide_edges_nearest_the_defect_in_the_clean_stack_eV": {"valence": -1.51, "conduction": 2.48}, "those_edges_as_the_layer_of_defects_shifts_them_eV": {"valence": -2.0, "conduction": 2.0}, "peaks_that_it_adds_in_that_gap": "none found", "bader_electrons_gained_by_the_electrode": 0.73, "bader_charges": {"Zr78": 2.63, "Zr195": 2.61, "Zr84": 2.66, "Zr162": 2.64}, "their_changes_from_the_clean_stack": {"Zr78": -0.03, "Zr195": -0.03, "Zr84": 0.0, "Zr162": 0.0}, "spin_on_the_near_atoms_muB": 0.0, "shift_of_the_oxide's_bands_eV_by_distance_from_that_interface": {"4 Å": -0.22, "7 Å": -0.47, "10 Å": -0.5, "13 Å": -0.55, "16 Å": -0.29}}}, "run_times": ["search of the defect's forms with the learned potential PET-MAD, 3 runs (209 to 211 atoms): 143 to 323 s each on 16 vCPUs (AMD EPYC, Intel Xeon).", "relaxation with r²SCAN, 13 runs (210 to 211 atoms): 99 to 433 s each on 16 vCPUs (AMD EPYC, Intel Xeon).", "single point with r²SCAN, 6 runs (209 to 211 atoms): 164 to 2,010 s each on 32 vCPUs (AMD EPYC, Intel Xeon).", "relaxation with r²SCAN, 4 runs (209 atoms): 451 to 5,191 s each on 32 vCPUs (AMD EPYC, Intel Xeon).", "relaxations with a learned potential, and not DFT, 3 runs (209 to 211 atoms): 6 to 11 s each on one shared H100.", "single point with r²SCAN, 2 runs (209 to 211 atoms): 14 s each on one H100.", "relaxation with r²SCAN (210 atoms): 20 s on one H100.", "single point with HSE06, 3 runs (210 to 211 atoms): 60 to 302 s each on one H200.", "relaxation with HSE06, 4 runs (209 to 210 atoms): 29 to 86 s each on one H100.", "single point with HSE06, 3 runs (209 to 211 atoms): 62 to 64 s each on one H100.", "single point with LAK (210 atoms): 1,994 s on 32 vCPUs (AMD EPYC).", "single point with LAK, 2 runs (210 to 211 atoms): 333 to 468 s each on 16 vCPUs (AMD EPYC).", "single point with LAK, 2 runs (209 to 211 atoms): 19 to 20 s each on one H100.", "survey of an interstitial's places with the learned potential PET-MAD, 2 runs (211 atoms): 93 to 127 s each on 16 vCPUs (AMD EPYC).", "single point with PBEsol, 2 runs (210 to 211 atoms): 248 to 423 s each on 32 vCPUs (AMD EPYC).", "single point with PBEsol (211 atoms): 27 s on one H100."]}